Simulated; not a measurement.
{"material": "amorphous Hf₂₈Al₂₁Zr₂₁Te₃₀ oxide", "family": "optical oxide films and glasses", "design": {"base": "Zr", "second": "Al", "second_percent": 21, "third": "Hf", "third_percent": 28, "fourth": "Te", "fourth_percent": 30}, "nominal_atomic_percent": {"Al": 7.25, "Hf": 9.67, "O": 65.46, "Te": 10.36, "Zr": 7.25}, "method": "One cell of this glass, which learned potentials quenched from the melt and DFT then relaxed. One cell's values scatter about the glass's. Springs kept the hot anions from pairing. So fast a quench leaves more disorder than a real glass has, and the composition may really crystallise or unmix. VASP then calculated the cells in r²SCAN+rVV10 at one k-point, without spin. A cell counts as relaxed if no force is over 0.15 eV/Å. A learned potential proposes how the ions follow a strain or a field, and directions in which it slides are pinned. That can leave one cell's modulus a fifth too high. The moduli are Voigt's averages, an upper bound. Neighbours are counted within 1.32 times the cation's usual distance to its three nearest anions, and their means are over the cations. The mean bond length averages each kind of bond's median. The formation energy is from the elements' crystals and molecules, whose runs had their own cutoff and k-meshes, with no correction. The electrons' responses are plain r²SCAN's. The spectrum is of independent electrons on a finer mesh, with the empty bands raised by HSE06's shift. Tauc's line is fitted where α is 30,000 to 200,000 per cm, and no gap is given where it ends well below the cells' lowest transitions. The index is at 633 nm, from ε∞ in a finite field, with that spectrum's dispersion.", "check_against_measurements": {"summary": "Against measurements on dense films and bulk glasses of oxides and oxynitrides, this method's mean error, and its root-mean-square error in a change, were: density 1% low and 5% (45 cases); Young's modulus 18% low and 21% (29 cases); index 1% high and 3% (34 cases); dielectric constant κ 3% low and 37% (76 cases); Tauc gap 13% low and 23% (31 cases, and 1 with no value). Over amorphous materials of all sorts, they were 1% high and 2% for 50 bond lengths, and 1% high and 13% for 53 coordination numbers. No formation energy or thermal conductivity was compared.", "properties": {"density": {"bar": "met", "least_change_taken_as_resolved": "12%"}, "Young's modulus": {"bar": "missed, with an error in a change of 21% (23% among films), against a bar of 11% and 64% for predicting no change", "least_change_taken_as_resolved": "26%"}, "refractive index": {"bar": "missed, with an error in a change of 4.1% among films, against a bar of 3.5% and 19% for predicting no change", "least_change_taken_as_resolved": "7%"}, "dielectric constant κ": {"bar": "missed, with an error in a change of 37% (45% among films), against a bar of 15% and 90% for predicting no change", "least_change_taken_as_resolved": "57%"}, "Tauc gap": {"bar": "missed, with an error in a change of 23%, against a bar of 9% and 39% for predicting no change", "least_change_taken_as_resolved": "26%"}, "mean bond length": {"bar": "missed, with an error in a change of 2.7% among films, against a bar of 2% and 22% for predicting no change", "least_change_taken_as_resolved": "4%"}, "mean coordination number": {"bar": "missed, with an error in a change of 13% (15% among films), against a bar of 10% and 69% for predicting no change", "least_change_taken_as_resolved": "17%"}}}, "atoms_in_the_cell": {"Al": 6, "Hf": 10, "O": 65, "Te": 10, "Zr": 8}, "density_g_per_cm3": 6.189, "youngs_modulus_gpa": 118.018, "mean_coordination": 5.441, "mean_bond_length_angstrom": 2.036, "formation_energy_ev_per_atom": -2.841, "bulk_modulus_gpa": 87.086, "shear_modulus_gpa": 46.313, "failures": [], "structure_from_the_learned_potential": {"cubic_cell_side_angstrom": 11.013, "positions_angstrom": {"Al": [[1.434, 2.549, 0.85], [5.259, 7.104, 8.434], [6.391, 0.423, 3.179], [9.09, 2.29, 2.022], [6.934, 2.892, 8.099], [7.075, 0.735, 0.567]], "Hf": [[6.58, 5.732, 5.968], [8.246, 0.195, 6.616], [2.319, 1.473, 7.617], [0.174, 7.115, 10.273], [9.8, 8.393, 6.876], [8.989, 3.4, 5.498], [7.297, 8.739, 4.958], [1.029, 4.036, 9.232], [2.468, 8.064, 2.057], [3.283, 5.767, 10.993]], "O": [[6.731, 5.803, 1.836], [3.893, 6.847, 9.466], [7.956, 7.239, 6.239], [10.964, 10.644, 0.172], [8.346, 3.884, 1.598], [1.985, 4.113, 0.134], [0.338, 4.604, 3.154], [2.373, 2.534, 2.474], [2.858, 3.084, 9.005], [2.424, 1.107, 0.432], [4.348, 0.383, 6.529], [5.414, 0.371, 1.546], [6.434, 2.322, 10.939], [4.089, 8.544, 3.277], [6.993, 0.887, 4.914], [9.868, 8.065, 0.538], [6.054, 8.587, 8.841], [6.477, 9.659, 3.345], [7.985, 3.671, 9.308], [9.48, 2.596, 3.783], [10.983, 2.228, 1.909], [10.354, 4.682, 5.884], [1.369, 8.607, 9.713], [1.153, 0.46, 8.993], [7.783, 4.937, 4.353], [10.47, 7.443, 5.191], [7.905, 7.609, 3.165], [1.586, 6.775, 0.708], [3.087, 9.736, 0.984], [4.339, 7.499, 6.992], [6.535, 9.799, 6.503], [9.805, 7.319, 8.662], [2.112, 6.992, 3.747], [8.173, 10.161, 0.688], [5.307, 3.195, 8.63], [2.039, 4.328, 4.958], [0.263, 2.47, 10.389], [6.325, 5.841, 7.938], [4.557, 5.187, 5.495], [4.929, 4.549, 10.973], [3.484, 9.535, 8.574], [0.953, 2.974, 7.564], [2.872, 9.092, 5.775], [0.715, 8.824, 7.134], [7.672, 1.214, 2.267], [3.944, 0.795, 9.141], [4.779, 1.195, 3.798], [1.547, 6.02, 9.027], [3.394, 2.608, 6.196], [2.288, 10.809, 3.615], [7.24, 3.811, 6.573], [8.951, 1.565, 0.247], [6.217, 8.374, 0.516], [0.679, 8.973, 2.27], [7.796, 6.053, 10.281], [6.569, 10.73, 9.979], [9.256, 1.876, 6.712], [4.092, 6.789, 1.472], [6.768, 1.158, 7.731], [5.816, 7.189, 4.606], [9.077, 10.007, 7.957], [9.0, 9.731, 5.353], [10.298, 5.113, 9.884], [2.1, 6.48, 6.268], [1.391, 0.496, 6.13]], "Te": [[3.059, 4.507, 6.517], [0.781, 2.824, 3.646], [8.74, 5.504, 8.741], [10.205, 0.951, 9.919], [7.461, 8.991, 10.251], [5.267, 1.747, 5.574], [1.328, 9.974, 5.082], [8.434, 5.754, 2.726], [10.012, 9.61, 1.639], [4.397, 2.54, 10.154]], "Zr": [[2.405, 10.376, 10.145], [2.378, 7.894, 7.903], [5.822, 7.816, 2.346], [3.451, 0.505, 2.148], [5.38, 10.445, 8.132], [0.598, 5.934, 4.8], [3.739, 7.397, 4.99], [6.965, 4.3, 0.146]]}}, "structure_relaxed_by_dft": {"cubic_cell_side_angstrom": 11.023, "positions_angstrom": {"Al": [[1.447, 2.545, 0.853], [5.248, 7.109, 8.444], [6.395, 0.413, 3.171], [9.105, 2.294, 2.028], [6.952, 2.888, 8.095], [7.095, 0.735, 0.563]], "Hf": [[6.59, 5.746, 5.975], [8.24, 0.193, 6.636], [2.319, 1.473, 7.625], [0.162, 7.119, 10.289], [9.795, 8.396, 6.895], [8.994, 3.399, 5.504], [7.306, 8.752, 4.958], [1.038, 4.044, 9.256], [2.474, 8.066, 2.061], [3.29, 5.776, 11.009]], "O": [[6.738, 5.794, 1.86], [3.886, 6.857, 9.481], [7.967, 7.256, 6.249], [10.984, 10.661, 0.157], [8.362, 3.896, 1.611], [2.002, 4.11, 0.131], [0.349, 4.604, 3.166], [2.381, 2.544, 2.479], [2.877, 3.087, 9.016], [2.418, 1.092, 0.442], [4.348, 0.379, 6.528], [5.426, 0.373, 1.538], [6.469, 2.33, 10.957], [4.101, 8.547, 3.278], [6.989, 0.878, 4.92], [9.884, 8.094, 0.539], [6.045, 8.593, 8.854], [6.488, 9.661, 3.34], [7.998, 3.671, 9.307], [9.484, 2.59, 3.792], [11.003, 2.244, 1.922], [10.37, 4.682, 5.879], [1.348, 8.611, 9.72], [1.147, 0.463, 9.001], [7.797, 4.945, 4.357], [10.47, 7.455, 5.188], [7.905, 7.605, 3.165], [1.593, 6.79, 0.697], [3.093, 9.737, 0.983], [4.323, 7.52, 7.009], [6.532, 9.808, 6.508], [9.806, 7.32, 8.675], [2.102, 7.019, 3.752], [8.183, 10.168, 0.67], [5.324, 3.192, 8.634], [2.062, 4.334, 4.956], [0.267, 2.464, 10.405], [6.321, 5.854, 7.94], [4.565, 5.21, 5.491], [4.935, 4.552, 10.971], [3.46, 9.552, 8.572], [0.964, 2.982, 7.589], [2.844, 9.101, 5.766], [0.701, 8.836, 7.135], [7.688, 1.207, 2.271], [3.935, 0.801, 9.15], [4.777, 1.166, 3.806], [1.538, 6.027, 9.03], [3.4, 2.615, 6.207], [2.293, 10.803, 3.619], [7.249, 3.821, 6.579], [8.987, 1.551, 0.255], [6.234, 8.384, 0.508], [0.68, 8.989, 2.233], [7.815, 6.043, 10.295], [6.583, 10.736, 9.979], [9.238, 1.889, 6.75], [4.101, 6.805, 1.468], [6.747, 1.156, 7.727], [5.824, 7.212, 4.631], [9.059, 10.007, 7.976], [9.005, 9.749, 5.375], [10.308, 5.107, 9.9], [2.092, 6.481, 6.277], [1.413, 0.493, 6.126]], "Te": [[3.08, 4.513, 6.508], [0.801, 2.837, 3.647], [8.754, 5.494, 8.763], [10.222, 0.961, 9.922], [7.466, 9.007, 10.252], [5.263, 1.732, 5.568], [1.318, 9.991, 5.077], [8.442, 5.759, 2.734], [10.037, 9.642, 1.62], [4.407, 2.545, 10.141]], "Zr": [[2.39, 10.372, 10.161], [2.36, 7.894, 7.911], [5.834, 7.814, 2.341], [3.46, 0.49, 2.147], [5.367, 10.442, 8.135], [0.596, 5.947, 4.812], [3.74, 7.413, 4.999], [6.966, 4.292, 0.153]]}}, "run_times": ["melt and quench on the learned potential PET-MAD-S 1.6 (with VASP's single points, to correct its pressure), 6 runs (99 to 104 atoms): 3,908 to 11,947 s each on 4 vCPUs (AMD EPYC, Intel Xeon).", "r²SCAN+rVV10 relaxation in VASP, 6 runs (99 to 104 atoms): 443 to 2,697 s each on 16 vCPUs (AMD EPYC, Intel Xeon).", "r²SCAN response to a field in VASP, 4 runs (99 to 104 atoms): 1,181 to 5,553 s each on 16 vCPUs (AMD EPYC, Intel Xeon).", "r²SCAN+rVV10 force constants in VASP, 4 runs (99 to 104 atoms): 503 to 1,155 s each on 16 vCPUs (AMD EPYC).", "r²SCAN+rVV10 elastic constants in VASP, 6 runs (99 to 104 atoms): 784 to 2,146 s each on 16 vCPUs (AMD EPYC, Intel Xeon).", "HSE06 levels in VASP, 4 runs (99 to 104 atoms): 182 to 371 s each on 16 vCPUs (AMD EPYC, Intel Xeon).", "r²SCAN optical spectrum in VASP, 4 runs (99 to 104 atoms): 617 to 943 s each on 16 vCPUs (AMD EPYC, Intel Xeon)."]}